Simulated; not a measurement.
{"series": "V through sheets with a six-atom hole (one ring)", "what_changes": "the sheet", "about": "These values are gathered from the members' own records, and the series may have further members that aren't given here. A pair of members is compared in the methods that have both. The methods disagree on it if two put it in opposite orders, each by more than any stated margin, and it's otherwise too close to tell if one is within that margin. Signs are counted likewise. A percentage is null where the mean size is within the margin. Agreement between methods doesn't show that they're right.", "quantities": [{"quantity": "the barrier for one neutral atom to pass through, from where it lands on the upper face (0 where it falls into the opening; a low one can hide a deep trap, as it leaves out the energy to get away), in eV", "methods_and_checks": ["Plane-wave PAW DFT in our DFT code, on a neutral, free-standing sheet. r²SCAN+rVV10 (in TaS₂ and NbS₂, rev-vdW-DF2) relaxed the minima and paths, which the learned potential PET-MAD-S 1.6 proposed, and the other functionals are single points at its structures. The barriers are unchecked, as we found no measured one for a metal's passage through a known opening. Against related measurements, mostly on supported sheets or bulk crystals, r²SCAN+rVV10 missed two of our marks. Taking a top under the free atom's energy plus 0.3 eV as passable, it gave 4 of 5 reported outcomes (3 of them inferred with DFT's help), but not the only one that was blocked, Au at bilayer silica. For K on graphene it gave a binding 46% (0.46 eV) stronger, and a height just over 7% lower, than those on graphite, against marks of 25% and 7%. It met our marks on 6 bond lengths in graphene's holes (1.2% off on average; 4 are EXAFS fits of N-doped carbon powders) and on adatoms' sites and magnetism (5 of 6 right, but not Co's site). The search can miss a lower path or minimum. A second one, with other random starts and twice the effort, moved 5 of 58 random cases' barriers by over 0.1 eV: one down by 0.4 eV (53%), and four up by 8 to 14%. Another learned potential led DFT to a barrier over 0.1 eV lower in 2 of 27 (by 4 to 5%), and to such a deeper minimum in 1 of 28 (by 7% of its binding). Cells about twice as large moved 10 barriers by 0.05 eV on average (1.5% of their mean, but 45% of the smallest), and their binding energies by up to 7%, though the cases that depend most on the k-mesh weren't among them. In 4 cases VASP, on the same structures, differed by up to 0.02 eV in the barrier (at most 8%) and up to 0.13 eV in the binding energy (29% of that one)."], "members": [{"member": "graphene", "note": "From above the atom relaxes as far as it does from below, so no barrier was found on the way in. What holds it back is the depth of its minimum. In r²SCAN+rVV10 the opening holds the atom 6.1 eV more tightly than the perfect sheet does, so getting away costs more than passing.", "r²SCAN+rVV10": 0.0}, {"member": "monolayer h-BN", "note": "From above the atom relaxes as far as it does from below, so no barrier was found on the way in. What holds it back is the depth of its minimum. In r²SCAN+rVV10 the opening holds the atom 5.1 eV more tightly than the perfect sheet does, so getting away costs more than passing.", "r²SCAN+rVV10": 0.0}]}, {"quantity": "the atom's binding energy in the deepest minimum that was found at the opening with the sheet's atoms in their places, from the free atom (positive where it binds), in eV", "methods_and_checks": ["Plane-wave PAW DFT in our DFT code, on a neutral, free-standing sheet. r²SCAN+rVV10 (in TaS₂ and NbS₂, rev-vdW-DF2) relaxed the minima and paths, which the learned potential PET-MAD-S 1.6 proposed, and the other functionals are single points at its structures. The barriers are unchecked, as we found no measured one for a metal's passage through a known opening. Against related measurements, mostly on supported sheets or bulk crystals, r²SCAN+rVV10 missed two of our marks. Taking a top under the free atom's energy plus 0.3 eV as passable, it gave 4 of 5 reported outcomes (3 of them inferred with DFT's help), but not the only one that was blocked, Au at bilayer silica. For K on graphene it gave a binding 46% (0.46 eV) stronger, and a height just over 7% lower, than those on graphite, against marks of 25% and 7%. It met our marks on 6 bond lengths in graphene's holes (1.2% off on average; 4 are EXAFS fits of N-doped carbon powders) and on adatoms' sites and magnetism (5 of 6 right, but not Co's site). The search can miss a lower path or minimum. A second one, with other random starts and twice the effort, moved 5 of 58 random cases' barriers by over 0.1 eV: one down by 0.4 eV (53%), and four up by 8 to 14%. Another learned potential led DFT to a barrier over 0.1 eV lower in 2 of 27 (by 4 to 5%), and to such a deeper minimum in 1 of 28 (by 7% of its binding). Cells about twice as large moved 10 barriers by 0.05 eV on average (1.5% of their mean, but 45% of the smallest), and their binding energies by up to 7%, though the cases that depend most on the k-mesh weren't among them. In 4 cases VASP, on the same structures, differed by up to 0.02 eV in the barrier (at most 8%) and up to 0.13 eV in the binding energy (29% of that one)."], "members": [{"member": "graphene", "r²SCAN+rVV10": 7.14, "HSE06+rVV10": 7.08, "rev-vdW-DF2": 8.19, "RPBE": 7.58}, {"member": "monolayer h-BN", "r²SCAN+rVV10": 5.8, "HSE06+rVV10": 5.48, "rev-vdW-DF2": 6.0, "RPBE": 5.57}], "agreement": {"margin": 0.1, "all methods": {"on_each_member's_sign": {"agree": 2, "disagree": 0}, "on_each_pair's_order": {"agree": 1, "disagree": 0}}, "HSE06+rVV10 against r²SCAN+rVV10": {"on_each_member's_sign": {"agree": 2, "disagree": 0}, "on_each_pair's_order": {"agree": 1, "disagree": 0}, "mean_difference": -0.19, "mean_absolute_difference_as_percent_of_the_mean_size": 2.9, "mean_absolute_difference_in_changes_between_members_as_percent_of_their_mean_size": 19.4}, "rev-vdW-DF2 against r²SCAN+rVV10": {"on_each_member's_sign": {"agree": 2, "disagree": 0}, "on_each_pair's_order": {"agree": 1, "disagree": 0}, "mean_difference": 0.625, "mean_absolute_difference_as_percent_of_the_mean_size": 9.7, "mean_absolute_difference_in_changes_between_members_as_percent_of_their_mean_size": 63.4}, "RPBE against r²SCAN+rVV10": {"on_each_member's_sign": {"agree": 2, "disagree": 0}, "on_each_pair's_order": {"agree": 1, "disagree": 0}, "mean_difference": 0.105, "mean_absolute_difference_as_percent_of_the_mean_size": 5.2, "mean_absolute_difference_in_changes_between_members_as_percent_of_their_mean_size": 50.0}}}]}